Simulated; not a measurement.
{"formula": "Y2Ir5Zn5", "space_group": "Pmmm", "property": "orbital make-up of the electronic states", "method": {"name": "r²SCAN, with Löwdin's projections of the states", "program": "our DFT code", "known_error": "In our tests on 61 crystals, our DFT code and VASP agreed within 0.05 eV on a centre and 1 point on a share nine times in ten, but another choice of orbitals often changes a share by 10 to 60% of itself, and typically moves a centre by 0.1 eV, or by 0.3 for an early metal's d and 0.7 for a metal's p."}, "notes": ["Our DFT code projects the states on free atoms' orbitals, made orthogonal by Löwdin's method, and our own script averages over energy, so counts and shares are approximate.", "A shell's centre is the mean energy of the middle 80% of its filled states, over all its element's atoms, and its marks are the means around their 10% and 90% points. Its count includes its share of the bonds, so a formally empty shell has one too.", "In our tests against measurement (in arXiv:1505.05245 and arXiv:2007.11150), r²SCAN put the d states of Zn and Cd 1.6 to 3.2 eV too high.", "Energies are from the Fermi level, and states are counted down to −12 eV, or −17 for Y 4d and Zn 3d. A shell may have gaps between its marks, so its centre is a mean and needn't be a level. Weight in a distant band can pull a mark far out, and the centre too.", "Densities of states are of both spins, and are converged to about 5%, except beside narrow peaks and in dips. Those at the Fermi level are averaged over about 0.1 eV, so beside a steep edge they take in its tail.", "The rest of the states lies in shells that aren't named, such as most elements' outer s, or in no orbital, as between the atoms. Most metals' empty p shells aren't projected on, so their neighbours' counts and shares take in part of that weight.", "The d shell of Y is wide enough to take in part of the neighbours' states, so its weight in the filled states and at the Fermi level can be too high.", "These states are calculated without spin–orbit coupling, which would split Ir 5d."], "structure": {"cell": {"a": 4.014, "b": 5.52, "c": 9.003}, "sites": [["Y", "1a", 0, 0, 0], ["Y", "1g", 0, 0.5, 0.5], ["Ir", "1d", 0.5, 0, 0.5], ["Ir", "4v", 0.5, 0.2542, 0.2484], ["Zn", "1f", 0.5, 0.5, 0], ["Zn", "2q", 0, 0, 0.329], ["Zn", "2r", 0, 0.5, 0.1695]], "relaxed_in": "r²SCAN", "starting_structure": "a calculated one from the Alexandria database"}, "values": {"filled_shells": {"Y 4d": {"electrons_per_atom": 2.2, "centre_eV": -2.84, "lower_mark_eV": -6.6, "upper_mark_eV": -0.5}, "Ir 5d": {"electrons_per_atom": 8.3, "centre_eV": -2.69, "lower_mark_eV": -5.4, "upper_mark_eV": -0.7}, "Zn 3d": {"electrons_per_atom": 9.9, "centre_eV": -7.45, "lower_mark_eV": -8.0, "upper_mark_eV": -6.6}}, "states_at_the_fermi_level_per_eV_per_atom": 0.54, "mean_states_per_eV_per_atom_in_ranges_from_the_fermi_level": {"−1.5 to 0 eV": 0.75, "−0.3 to 0 eV": 0.65, "0 to 0.3 eV": 0.51, "0 to 1.5 eV": 0.45}, "shares_at_the_fermi_level_percent": {"Ir 5d": 54, "Y 4d": 19, "Zn 3d": 2, "the rest": 26}, "states_at_the_fermi_level_per_eV_per_atom_of_its_element": {"Y 4d": 0.6, "Ir 5d": 0.69, "Zn 3d": 0.024}}, "ground_state": {"method": "r²SCAN", "program": "our DFT code", "energy_above_hull_meV_per_atom": 76, "magnetic_order": "none"}, "notes_on_the_results": {"notes": ["Within 1.5 eV of the Fermi level the density of states, per eV and atom and averaged over about 0.1 eV, is highest (0.92) at −1.00 eV. Within 1.5 eV of the Fermi level it is lowest (0.34) at +0.45 eV."]}, "run_times": {"this_property": ["Our DFT code, r²SCAN single point with density of states (12 atoms, 252 k-points, 1,536-point k-mesh for the density of states): 35 s on 16 vCPUs (AMD EPYC)."]}}